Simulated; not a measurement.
{"formula": "LiSr2GeH", "space_group": "P2_1/m", "property": "band gap", "method": {"name": "HSE06, without phonons or spin–orbit coupling, but for the values that name the coupling", "program": "dft", "known_error": "In our tests on 150 semiconductors to which it gave 1 to 4 eV, HSE06 missed the measured gap by 0.3 eV on average, and was up to about 1 eV too narrow in ionic ones."}, "notes": ["HSE06's band edges were sought on its k-mesh, at points where the ground state's bands lie at or near their edges, and where its own levels pointed to a narrower gap. So a place that symmetry doesn't fix is usually taken from those bands, and is only rough.", "Coordinates of k are in the reciprocal axes of the conventional cell."], "structure": {"cell": {"a": 6.678, "b": 4.596, "c": 8.196, "beta": 107.83}, "sites": [["Li", "2e", 0.0715, 0.25, 0.2246], ["Sr", "2e", 0.6843, 0.25, 0.912], ["Sr", "2e", 0.7469, 0.25, 0.4439], ["Ge", "2e", 0.1464, 0.25, 0.7993], ["H", "2e", 0.355, 0.25, 0.3462]], "relaxed_in": "r²SCAN", "starting_structure": "a calculated one from the Alexandria database"}, "values": {"band_gap_eV": 1.08, "gap_type": "indirect", "valence_top_at": "near k = (0.13, 0, −0.46)", "conduction_bottom_at": "zone-boundary point k = (0, 0.5, 0)", "least_direct_gap_eV": 1.12, "least_direct_gap_at": "near k = (0.1, 0, 0.43)", "band_gap_with_spin_orbit_eV": 1.08}, "ground_state": {"method": "r²SCAN", "program": "dft", "energy_above_hull_meV_per_atom": 38, "band_gap_eV": 0.86, "magnetic_order": "none"}, "notes_on_the_results": {"notes": ["Spin–orbit coupling doesn't change the gap in r²SCAN on this structure, and so is taken not to change HSE06's."]}, "run_times": {"this_property": ["HSE06 single point with band energies (10 atoms, 72 k-points, bands at 9 k-points): 27 s on 16 vCPUs (Intel Xeon).", "r²SCAN+SOC single point with band energies (10 atoms, 60 k-points, with a search for the band edges over many further k-points): 20 s on 16 vCPUs (Intel Xeon).", "Together these used 13 vCPU-minutes.", "Of these, the runs added for a study of the band edges with spin–orbit coupling (methods run: r²SCAN+SOC) used 5.3 vCPU-minutes.", "A calculation may also rest on runs that weren't added for it."]}}